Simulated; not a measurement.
{"fragment": "CH3CH2C", "formula": "C3H5", "face": "hexagonal MoSi₂(10-11)", "about": "Part of a network of reactions for the thermal atomic layer deposition of MoSi2 on itself. The slab was cut from the crystal at rev-vdW-DF2's lattice (a = 4.612, c = 6.600 Å), and is 6.8 Å thick, with its lowest 45% of atoms held and Si outermost. In rev-vdW-DF2 it had the lowest surface energy, by only 0.7%, of 24 endings of 6 low-index faces that aren't polar, each in its smallest cell, at chemical potentials midway between those of the film's equilibria with its two neighbouring solids. In rev-vdW-DF2's tests of this slab with Cl, CO and an adatom, a finer k-mesh than the energies' moved an energy of adsorption by up to 0.02 eV (1.5%), a wider cell (where the site was the same) by 0.02 eV (1.3%), and more held layers by 0.03 eV (2.0%), where the percentages are of those energies' mean size. The solid MoSi2 of a cycle's reactions is the usual form, against which this one's static energy is +0.028 eV an atom in rev-vdW-DF2. The film is taken to be this form of the crystal, though it may grow in another, or be amorphous.", "method": "Plane-wave PAW DFT. rev-vdW-DF2 made the structures and vibrations, from starts that learned potentials proposed, and r²SCAN+rVV10, optB88-vdW and RPBE are single points on those structures. optB88-vdW is close kin to rev-vdW-DF2, so their agreement shows little, and RPBE has no dispersion, so it binds large fragments too weakly. A star marks what is adsorbed. Each fragment is alone in its cell on a clean face, where a film that grows is crowded and rough. Energies are electronic, with no zero-point energy unless they say so. The slab is Mo18Si42, with its lowest 27 atoms held, in a cell of 1.07 nm² by 25 Å, with a dipole correction. Its k-mesh is 2×2 shifted for structures and 3×3 for energies, which are extrapolated from a Gaussian smearing of 0.2 eV. Each energy had a search for lower electronic states. rev-vdW-DF2's also tested for a magnet, and the other methods have spin only where it found one. Free molecules and solids were relaxed in rev-vdW-DF2 too, in cells and meshes of their own, and each method has one cutoff for them and the slab. Atoms count as bonded within 1.22 times the sum of their covalent radii plus 0.1 Å, and hollows of different stacking aren't told apart. Wavenumbers are with the slab held still, so by the reduced mass the stretch of a bond to one of its atoms is too low, by up to about half where that atom is much the lighter.", "search": "The learned potential PET-MAD relaxed 112 starts, which were made by docking it at random sites. It then tried 64 changes to the lowest. Another learned potential relaxed 144 more starts. DFT relaxed 5 of the proposed structures.", "known_errors": ["Against 9 binding energies of H, O and small molecules on Ru, Rh and Ir, derived from measurements, the mean absolute error was 0.33 eV (29% of the mean size) in rev-vdW-DF2, 0.49 (43%) in r²SCAN+rVV10, 0.33 (29%) in optB88-vdW and 0.29 (25%) in RPBE. In rev-vdW-DF2, all of them were too strong. RPBE's error is mostly that of NH₃ and two alkanes, which it binds too weakly or not at all. In rev-vdW-DF2, 7 differences between them of over 0.2 eV (0.61 on average) were 25% off, and 100% had the right sign. So rev-vdW-DF2 missed our pass mark (0.2 eV and 25%, with differences under 50% off and 85% right in sign). Trends between faces are barely tested. No measured case had a halogen, a precursor or a large ligand, or was on Mo or a compound.", "A random 75 early fragments were searched again, about three times as hard and from another seed. In rev-vdW-DF2 that found a state over 0.1 eV lower (3% of a mean formation energy) in 6 of them, by at most 0.8 eV. The larger ones among them had had about 50 to 65 starts on PET-MAD, where later ones have 112."], "first_starts_that_became_something_else_on_PET-MAD": {"CH3CCH* + H*": 1, "CH3CHC* + H*": 1}, "formation_energy_eV": {"reaction": "3 CH4(g) → CH3CH2C* + 3.5 H2(g)", "rev-vdW-DF2": 2.17, "r²SCAN+rVV10": 2.36, "optB88-vdW": 2.18, "RPBE": 3.17, "range": "1.00 eV, 40% of their mean size (0.19 eV without RPBE)", "signs": "agree"}, "in_rev-vdW-DF2": {"bonded": "C to 1 Mo and 3 Si", "bonds_to_the_slab_Å": {"C1–Si(s)": [1.93, 1.99, 2.05], "C1–Mo(s)": [2.64]}, "own_bonds_Å": {"C1–C2": 1.53, "C2–H3": 1.1, "C2–H4": 1.1, "C2–C5": 1.53, "C5–H6": 1.1, "C5–H7": 1.1, "C5–H8": 1.1}, "bader_charge_e": -1.67, "bader_charges_e": {"C1": -1.75, "C2": 0.07, "H3": 0.01, "H4": 0.0, "C5": 0.02, "H6": 0.01, "H7": -0.01, "H8": -0.01}, "work_function_eV": {"clean": 5.07, "with_it": 4.72}, "d_band_centre_of_the_bonded_atoms_when_clean_eV": -0.28, "largest_move_of_a_slab_atom_Å": 0.2, "wavenumbers_cm-1": "67 111 128 217 253 370 419 561 763 901 1033 1054 1060 1247 1285 1357 1414 1436 1439 2918 2926 2949 2985 3008", "poses_and_their_eV_above_it_on_the_structures_mesh": [["C to 1 Mo and 2 Si", -0.01], ["C to 1 Mo and 3 Si", 0.0], ["C to 1 Mo and 2 Si", 0.03]], "structure_Å": "C1 0.00 0.00 0.27; C2 0.27 0.36 1.74; H3 1.12 -0.24 2.11; H4 0.59 1.41 1.82; C5 -0.95 0.15 2.64; H6 -0.71 0.42 3.68; H7 -1.79 0.78 2.32; H8 -1.28 -0.90 2.63; Mo(s) 0.50 1.69 -1.70; Si(s) 1.37 -0.63 -1.01; Si(s) -1.68 0.39 -0.59; Si(s) -0.66 -1.92 -0.01"}, "run_times": ["a search for a fragment's poses with the learned potential PET-MAD (68 atoms): 575 s on 16 vCPUs (Intel Xeon).", "relaxations with a learned potential, and not DFT (68 atoms): 26 s on one shared H100.", "rev-vdW-DF2 relaxation of a slab, 6 runs (60 to 68 atoms): 35 to 134 s each on 16 vCPUs (AMD EPYC, Intel Xeon).", "rev-vdW-DF2 single point on a slab, with a search for lower electronic states, 4 runs (60 to 68 atoms): 21 to 160 s each on 16 vCPUs (AMD EPYC, Intel Xeon).", "r²SCAN+rVV10 single point on a slab, with a search for lower electronic states, 2 runs (60 to 68 atoms): 94 to 126 s each on 16 vCPUs (Intel Xeon).", "optB88-vdW single point on a slab, with a search for lower electronic states, 2 runs (60 to 68 atoms): 38 to 133 s each on 16 vCPUs (Intel Xeon).", "RPBE single point on a slab, with a search for lower electronic states, 2 runs (60 to 68 atoms): 33 to 35 s each on 16 vCPUs (Intel Xeon).", "rev-vdW-DF2 force constants of an adsorbate by finite differences in the DFT code, 2 runs (68 atoms): 198 to 457 s each on 16 vCPUs (AMD EPYC, Intel Xeon)."]}